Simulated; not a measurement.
{"formula": "Sc2VO5", "space_group": "Pna2_1", "property": "effective masses", "method": {"name": "r²SCAN+U without spin–orbit coupling or phonons, as the bare bands' conductivity masses, averaged over each edge's carriers at 300 K", "program": "The DFT code and BoltzTraP2 26.3.1"}, "notes": ["A carrier's mass is the harmonic mean over directions.", "The distance to the next band is the least at one k-point, among the states within 0.1 eV of the edge.", "A density-of-states mass is that of one band with both spins which would hold as many carriers.", "The moments are held in their order, which a real crystal may have lost at 300 K. Another order, even of nearly the same energy, can halve or double a heavy mass.", "Values are capped at 50 mₑ. A heavier mass is only rough, and the interpolation's noise can make it far too light.", "These masses can depend strongly on the U, and with the same U two codes differed by a quarter in one of our tests. Real carriers in such a crystal may hop as small polarons, which are left out.", "Coordinates of k are in the reciprocal axes of the conventional cell.", "The remaining notes are on the crystal's structure and ground state.", "r²SCAN+U can choose the wrong magnetic order, or give one to a crystal that really has none.", "A U can give moments to a compound with one d electron that really has none, as it does the metal SrVO₃, and VO₂, whose ions really pair.", "With a U, an order of the d orbitals can distort a crystal far more than it really does."], "caution": "Some of these results are doubtful; see the notes after them.", "values": {"electron_mass_mₑ": 3.3, "electron_masses_by_direction_mₑ": {"along c": 1.1, "along a": 28, "along b": "over 50"}, "electron_density_of_states_mass_mₑ": 4.3, "effective_density_of_conduction_states_at_300_K_per_cm3": 2.2e+20, "conduction_bottom_at": "Γ", "distance_to_the_next_conduction_band_of_its_spin_eV": 0.0, "distance_to_the_conduction_bottom_of_the_other_spin_eV": 0.81, "hole_mass_mₑ": 11, "hole_masses_by_direction_mₑ": {"along c": 7.1, "along a": 8.1, "along b": "over 50"}, "hole_density_of_states_mass_mₑ": 9.6, "effective_density_of_valence_states_at_300_K_per_cm3": 7.5e+20, "valence_top_at": "near k = (0.5, 0.44, 0.36)", "distance_to_the_next_valence_band_of_its_spin_eV": 0.0, "distance_to_the_valence_top_of_the_other_spin_eV": 1.68}, "structure": {"cell": {"a": 7.054, "b": 14.578, "c": 3.425}, "sites": [["Sc", "4a", 0.0763, 0.0923, 0], ["Sc", "4a", 0.1493, 0.7333, 0.002], ["V", "4a", 0.1242, 0.4265, 0.0249], ["O", "4a", 0.0767, 0.4545, 0.5065], ["O", "4a", 0.0828, 0.1839, 0.4992], ["O", "4a", 0.1115, 0.6523, 0.5008], ["O", "4a", 0.1462, 0.0051, 0.5019], ["O", "4a", 0.2116, 0.8309, 0.4975]], "relaxed_in": "r²SCAN+U (U = 1 eV on V)", "starting_structure": "a calculated one from the Alexandria database"}, "ground_state": {"method": "r²SCAN+U", "program": "dft", "energy_above_hull_meV_per_atom": 32, "magnetic_order": "ferromagnetic", "kind_of_order_is_decided_in_this_method": false}, "notes_on_the_results": {"notes": ["Electrons, whose edge lies at Γ: 1.14 mₑ along c, 27.5 along a and 120 along b, with a harmonic mean of 3.27. Their density-of-states mass, that of one band with both spins which would hold as many carriers as all their valleys do, is 4.31 mₑ. At the edge's own wavevector, the next band of its spin lies 0.02 eV higher. Among the states within 0.1 eV of the edge, that vertical distance falls to zero. The other spin's edge lies about 0.81 eV higher.", "Holes, whose edge lies at a point near k = (0.5, 0.44, 0.36): 7.11 mₑ along c, 8.12 along a and 72 along b, with a harmonic mean of 10.8. Their density-of-states mass, that of one band with both spins which would hold as many carriers as all their valleys do, is 9.63 mₑ. At the edge's own wavevector, the next band of its spin lies 0.02 eV lower. Among the states within 0.1 eV of the edge, that vertical distance falls to zero. The other spin's edge lies about 1.68 eV lower.", "HSE06 puts the conduction bottom at zone-boundary point k = (0.5, 0.5, 0), so the electrons' masses may differ from these.", "HSE06 puts the valence top near k = (0.42, 0.2, 0.35), so the holes' masses may differ from these.", "The gap of these bands, 0.85 eV, is well under HSE06's, 2.42, but HSE06 can overstate the gaps of such compounds, so either may be the nearer.", "The remaining notes are on the crystal's structure and ground state.", "The crystal's relaxation began in space group Pnma with 32 atoms in the primitive cell, and didn't keep that symmetry.", "Another structure of this formula, one from the Materials Project in space group C2, lies 29 meV per atom below the crystal.", "The magnetic order is undecided, since the lowest states are too close to rank with confidence."], "on_the_method": {"known_error": "We have no test on magnets or on bands as narrow as its electrons' and holes', whose masses depend strongly on the functional and the U, and whose real carriers often hop as small polarons."}}, "run_times": {"this_property": ["r²SCAN+U single point with band energies, 6 runs (32 atoms, 108 k-points, spin-polarised): from 41 s (bands at 2 k-points) to 6.3 min (bands at 320 k-points) on 16 vCPUs (AMD EPYC), summing to 18 min.", "BoltzTraP2, band interpolation and Boltzmann transport (32 atoms, 8 bands, 459 irreducible k-points): 4 s on 4 vCPUs (AMD EPYC).", "Together these used 4.7 vCPU-hours."]}}